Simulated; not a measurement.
{"fragment": "CH2CCH", "formula": "C3H3", "face": "Mo(111)", "about": "Part of a network of reactions for the thermal atomic layer deposition of Mo on itself. The slab was cut from the crystal at rev-vdW-DF2's lattice (a = 3.149 Å), and is 9.7 Å thick, with its lowest 50% of atoms held. In rev-vdW-DF2 its surface energy is 8% above that of the lowest face that was tried, (110). In rev-vdW-DF2's tests of this slab with Cl, CO and an adatom, a finer k-mesh than the energies' moved an energy of adsorption by up to 0.03 eV (1.5%), a wider cell (where the site was the same) by 0.010 eV (0.6%), and more held layers by 0.06 eV (3.7%), where the percentages are of those energies' mean size.", "method": "Plane-wave PAW DFT. rev-vdW-DF2 made the structures and vibrations, from starts that learned potentials proposed, and r²SCAN+rVV10, optB88-vdW and RPBE are single points on those structures. optB88-vdW is close kin to rev-vdW-DF2, so their agreement shows little, and RPBE has no dispersion, so it binds large fragments too weakly. A star marks what is adsorbed. Each fragment is alone in its cell on a clean face, where a film that grows is crowded and rough. Energies are electronic, with no zero-point energy unless they say so. The slab is Mo84, with its lowest 42 atoms held, in a cell of 1.20 nm² by 25 Å, with a dipole correction. Its k-mesh is 2×2 shifted for structures and 3×3 shifted for energies, which are extrapolated from a Gaussian smearing of 0.2 eV. Each energy had a search for lower electronic states. rev-vdW-DF2's also tested for a magnet, and the other methods have spin only where it found one. Free molecules and solids were relaxed in rev-vdW-DF2 too, in cells and meshes of their own, and each method has one cutoff for them and the slab. Atoms count as bonded within 1.22 times the sum of their covalent radii plus 0.1 Å, and hollows of different stacking aren't told apart. Wavenumbers are with the slab held still, so by the reduced mass the stretch of a bond to one of its atoms is too low, by up to about half where that atom is much the lighter.", "search": "The learned potential PET-MAD relaxed 112 starts, which were made by docking it at random sites. It then tried 64 changes to the lowest. Another learned potential relaxed 144 more starts. DFT relaxed 3 of the proposed structures.", "known_errors": ["Against 9 binding energies of H, O and small molecules on Ru, Rh and Ir, derived from measurements, the mean absolute error was 0.33 eV (29% of the mean size) in rev-vdW-DF2, 0.49 (43%) in r²SCAN+rVV10, 0.33 (29%) in optB88-vdW and 0.29 (25%) in RPBE. In rev-vdW-DF2, all of them were too strong. RPBE's error is mostly that of NH₃ and two alkanes, which it binds too weakly or not at all. In rev-vdW-DF2, 7 differences between them of over 0.2 eV (0.61 on average) were 25% off, and 100% had the right sign. So rev-vdW-DF2 missed our pass mark (0.2 eV and 25%, with differences under 50% off and 85% right in sign). Trends between faces are barely tested. No measured case had a halogen, a precursor or a large ligand, or was on Mo or a compound.", "A random 75 early fragments were searched again, about three times as hard and from another seed. In rev-vdW-DF2 that found a state over 0.1 eV lower (3% of a mean formation energy) in 6 of them, by at most 0.8 eV. The larger ones among them had had about 50 to 65 starts on PET-MAD, where later ones have 112."], "first_starts_that_became_something_else_on_PET-MAD": {"CH2CC* + H*": 2}, "formation_energy_eV": {"reaction": "3 CH4(g) → CH2CCH* + 4.5 H2(g)", "rev-vdW-DF2": 1.85, "r²SCAN+rVV10": 2.07, "optB88-vdW": 2.01, "RPBE": 3.05, "range": "1.20 eV, 53% of their mean size (0.22 eV without RPBE)", "signs": "agree"}, "in_rev-vdW-DF2": {"bonded": "C to 4 Mo (×2); C to 1 Mo", "bonds_to_the_slab_Å": {"C1–Mo(s)": [2.23, 2.26, 2.27, 2.4], "C3–Mo(s)": [2.25, 2.3, 2.43, 2.48], "C4–Mo(s)": [2.21]}, "own_bonds_Å": {"C1–H2": 1.14, "C1–C3": 1.48, "C3–C4": 1.45, "C4–H5": 1.1, "C4–H6": 1.1}, "bader_charge_e": -1.55, "bader_charges_e": {"C1": -0.73, "H2": -0.01, "C3": -0.55, "C4": -0.28, "H5": 0.02, "H6": 0.01}, "work_function_eV": {"clean": 4.27, "with_it": 4.19}, "d_band_centre_of_the_bonded_atoms_when_clean_eV": -0.16, "largest_move_of_a_slab_atom_Å": 0.09, "wavenumbers_cm-1": "178 267 314 337 378 431 528 566 678 788 849 987 1091 1167 1375 2568 2935 3019", "poses_and_their_eV_above_it_on_the_structures_mesh": [["C to 4 Mo (×2); C to 1 Mo", 0.0], ["C to 3 Mo; C to 4 Mo; C to 2 Mo; H to 1 Mo", 0.51]], "structure_Å": "C1 0.00 0.00 0.64; H2 -0.27 -0.63 1.54; C3 1.36 0.56 0.82; C4 2.25 0.03 1.84; H5 2.92 0.75 2.33; H6 1.86 -0.75 2.50; Mo(s) 0.89 -0.24 -1.43; Mo(s) -1.75 0.32 -0.70; Mo(s) 0.02 2.19 0.03; Mo(s) -0.80 -2.17 0.02; Mo(s) 2.57 1.80 -0.69; Mo(s) 3.34 -0.74 0.07"}, "run_times": ["a search for a fragment's poses with the learned potential PET-MAD (90 atoms): 400 s on 16 vCPUs (AMD EPYC).", "relaxations with a learned potential, and not DFT (90 atoms): 15 s on one shared H100.", "rev-vdW-DF2 relaxation of a slab, 4 runs (84 to 90 atoms): 71 to 181 s each on 16 vCPUs (AMD EPYC, Intel Xeon).", "rev-vdW-DF2 single point on a slab, with a search for lower electronic states, 3 runs (84 to 90 atoms): 55 to 929 s each on 16 vCPUs (AMD EPYC, Intel Xeon).", "r²SCAN+rVV10 single point on a slab, with a search for lower electronic states, 2 runs (84 to 90 atoms): 183 to 237 s each on 16 vCPUs (AMD EPYC).", "optB88-vdW single point on a slab, with a search for lower electronic states, 2 runs (84 to 90 atoms): 81 to 91 s each on 16 vCPUs (AMD EPYC, Intel Xeon).", "RPBE single point on a slab, with a search for lower electronic states, 2 runs (84 to 90 atoms): 74 to 168 s each on 16 vCPUs (AMD EPYC, Intel Xeon).", "rev-vdW-DF2 force constants of an adsorbate by finite differences in the DFT code (90 atoms): 743 s on 16 vCPUs (AMD EPYC)."]}